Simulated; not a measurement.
{"formula": "Li3Ni3O3F5", "space_group": "Cm", "property": "refractive index and optical absorption", "method": {"name": "r²SCAN+U by independent particles, moved to HSE06's gap, without excitons, local fields, phonons or spin–orbit coupling", "program": "dft", "known_error": "We have no test on magnets, and in our tests on 54 other crystals with direct gaps over 1.2 eV, it missed the refractive index measured below the gap by 3% on average."}, "notes": ["In a magnet one shift for all transitions is crude, and those within an ion's own shell, which colour many such crystals, are missing.", "HSE06 can hold up moments and open a false gap in a compound that is really a metal, as many with one d electron or a mixed valence are.", "The onsets share the error of HSE06's gap. In our tests on 44 magnetic insulators of 3d metals, HSE06 missed the measured gap, mostly an edge of absorption, by 0.7 eV on average, and was usually too wide.", "Coordinates of k are in the reciprocal axes of the conventional cell.", "The remaining notes are on the crystal's structure and ground state.", "In our tests on five chlorides and bromides, the gap in r²SCAN with a U was up to 1.5 eV too narrow. We have tested no fluoride, whose gap may be several eV too narrow.", "r²SCAN+U can choose the wrong magnetic order, or give one to a crystal that really has none."], "caution": "The crystal's structure or ground state is in some doubt; see the notes after the results.", "values": {"refractive_index_at_long_wavelengths": 1.93, "electronic_permittivity": 3.74, "refractive_index_at_589_nm": 2.25, "refractive_index_at_589_nm_by_polarisation": {"at 55° from a": 1.73, "at 21° from c": 2.23, "along b": 2.69}, "birefringence_at_long_wavelengths": 0.508, "birefringence_at_589_nm": 0.962, "abbe_number": null, "onset_of_direct_absorption_at_1_per_μm_eV": 2.26, "onset_above_band_gap_eV": 0.52, "onset_of_direct_absorption_at_10_per_μm_eV": 2.42, "direct_absorption_at_589_nm_per_μm": 0, "efficiency_of_an_ideal_solar_cell_0.5_μm_thick_by_direct_absorption_percent": 12.5}, "structure": {"cell": {"a": 10.337, "b": 5.618, "c": 5.801, "beta": 123.97}, "sites": [["Li", "2a", 0, 0, 0], ["Li", "2a", 0.2631, 0, 0.7905], ["Li", "2a", 0.6165, 0, 0.889], ["Ni", "2a", 0.6293, 0, 0.4032], ["Ni", "4b", 0.3787, 0.2464, 0.4058], ["O", "2a", 0.385, 0, 0.6232], ["O", "2a", 0.3982, 0, 0.2108], ["O", "2a", 0.8596, 0, 0.598], ["F", "2a", 0.875, 0, 0.1686], ["F", "4b", 0.1237, 0.2537, 0.6515], ["F", "4b", 0.1351, 0.2588, 0.1476]], "relaxed_in": "r²SCAN+U (U = 2.4 eV on Ni)", "starting_structure": "a calculated one from the Alexandria database"}, "ground_state": {"method": "r²SCAN+U", "program": "dft", "energy_above_hull_meV_per_atom": 97, "magnetic_order": "ferrimagnetic"}, "notes_on_the_results": {"notes": ["Every transition is moved up by 1.10 eV, which makes the least direct gap 2.26 eV, as in HSE06. The band gap in HSE06 is 1.74 eV, and without a phonon or the flip of a spin nothing is absorbed between the two.", "The transition across r²SCAN+U's least direct gap, at the zone-boundary point k = (0.5, 0.5, −0.5), is weak: its Kane energy 2|p|²/m is 0.39 eV, as a mean over polarisations. No transition at that point up to 3.0 eV higher has a mean Kane energy of 1 eV.", "Some polarisation reaches 1 per μm at 2.26 eV, and at 2.50 eV all of them do, a spread of 0.24 eV. The first polarisation lies along b and the last at 53° from c, 90° apart.", "Up to 9 eV, the mean ε₂, smoothed by 0.1 eV, has 5 peaks, of which the lowest in energy and the most prominent are 2.9 at 2.6 eV, 2.1 at 5.5 eV, 1.9 at 6.8 eV and 1.5 at 8.4 eV.", "The mean index rises by 0.1570 from 656 to 486 nm, for an Abbe number of 8.0, which doesn't count, since the crystal absorbs at or near those wavelengths.", "Sunlight (AM1.5G) offers 21.4 mA/cm² above the band gap of 1.74 eV, of which a film 500 nm thick on a mirror, with no reflection at its front, absorbs 9.6 by direct transitions. With only the radiative loss of a perfect absorber with that gap, a film's efficiency would be 12.5%.", "The remaining notes are on the crystal's structure and ground state.", "In rougher runs, whose k-points may differ, another magnetic order lies only 1.1 meV per Ni above the one that is given, and has a gap in r²SCAN+U that is about 0.5 eV wider."]}, "run_times": {"this_property": ["HSE06 single point with band energies (14 atoms, 48 k-points, bands at 3 k-points, spin-polarised): 50 s on 16 vCPUs (Intel Xeon).", "r²SCAN+U single point with independent-particle optics (14 atoms, 320 k-points, 160-point k-mesh for the optics, 108 bands, k·p interpolation between the k-points, spin-polarised): 76 s on 16 vCPUs (Intel Xeon).", "r²SCAN+U single point with independent-particle optics (14 atoms, 320 k-points, 1 k-point for the optics, 33 empty bands, spin-polarised): 84 s on 16 vCPUs (Intel Xeon).", "Together these used 56 vCPU-minutes."]}}